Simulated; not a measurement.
{"formula": "Rb3TcO3", "space_group": "Cmcm", "property": "band gap", "method": {"name": "HSE06, without phonons or spin–orbit coupling", "program": "dft", "known_error": "In our one test on a magnet of a 4d or 5d metal HSE06's gap was about 2 eV wider than the measured one, and in 44 magnetic insulators of 3d metals it missed by 0.7 eV on average."}, "notes": ["Excitations within a partly filled d shell can absorb light far below this gap.", "Coordinates of k are in the reciprocal axes of the conventional cell.", "The remaining notes are on the crystal's structure and ground state.", "r²SCAN can choose the wrong magnetic order, or give one to a crystal that really has none."], "structure": {"cell": {"a": 9.413, "b": 11.673, "c": 5.889}, "sites": [["Rb", "4c", 0, 0.1071, 0.25], ["Rb", "8g", 0.1995, 0.3879, 0.25], ["Tc", "4c", 0, 0.705, 0.25], ["O", "4c", 0, 0.8627, 0.25], ["O", "8g", 0.1714, 0.6307, 0.25]], "relaxed_in": "r²SCAN", "starting_structure": "a calculated one from the Alexandria database"}, "values": {"band_gap_eV": 3.07, "gap_type": "indirect, but nearly direct", "valence_top_at": "zone-boundary point k = (0.5, 0.5, 0)", "conduction_bottom_at": "Γ", "least_direct_gap_eV": 3.09, "least_direct_gap_at": "Γ"}, "ground_state": {"method": "r²SCAN", "program": "dft", "energy_above_hull_meV_per_atom": 0, "band_gap_eV": 1.84, "magnetic_order": "antiferromagnetic"}, "notes_on_the_results": {"notes": ["The remaining notes are on the crystal's structure and ground state.", "The crystal's relaxation began in space group P2_1/m with 14 atoms in the primitive cell, and ended within 0.03 Å of the higher symmetry of space group Cmcm."]}, "run_times": {"this_property": ["HSE06 single point with band energies (14 atoms, 24 k-points, bands at 6 k-points, spin-polarised): 48 s on 16 vCPUs (Intel Xeon)."]}}